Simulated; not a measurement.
{"formula": "Mg7Cu", "space_group": "P-6m2", "property": "relaxed structure and formation energy", "method": {"name": "r²SCAN", "program": "dft", "known_error": "On alloys and other crystals with few anions or none in our tests, it missed measured formation enthalpies by 0.05 eV per atom and volumes by 1.5% on average. Its competing phases and elements may have used any of our builds. Put on one zero, their energies agreed within 0.13 meV per atom in nine of ten, but about one magnetic run in fifty ended in another state."}, "notes": ["A learned potential took the relaxation's first steps, and DFT finished it. No distortion of lower symmetry was looked for, except any that an order of spins or orbitals brings, so the crystal may be unstable against one.", "The hull is built from a list of measured and predicted phases of these elements, in the same method. Most of those were relaxed by a learned potential and then loosely by DFT, which in a few left the potential's cell as it was.", "In our tests the cohesive energies of 22 transition metals missed by 0.4 eV per atom on average, and a compound carries its elements' errors in proportion.", "The states at the Fermi level are averaged over about 0.1 eV.", "A label such as Mg1 counts that element's sites, in the structure's order.", "The formation energy is relative to hcp Mg and fcc Cu.", "Our list of phases has no other structure of this formula, so none was compared.", "The relaxed crystal is itself among the listed phases, one from the Materials Project."], "values": {"formation_energy_eV_per_atom": 0.038, "energy_above_hull_meV_per_atom": 73, "cohesive_energy_eV_per_atom": 1.95, "band_gap_eV": 0.0, "states_at_fermi_level_per_eV_per_atom": 0.32, "unenhanced_sommerfeld_coefficient_mJ_per_K2_per_mol_of_atoms": 0.76, "density_g_per_cm3": 2.37, "volume_Å3_per_atom": 20.45, "magnetic_order": "none", "dimensions_of_bonding": 3, "is_polar": false, "nearest_neighbours_Å": {"Mg–Mg": 2.98, "Mg–Cu": 3.02}, "neighbours": {"Mg1": "12 Mg (6 at 3.05 and 6 at 3.09 Å) [anticuboctahedron]", "Mg2": "10 Mg at 2.98 to 3.19 Å and 2 Cu at 3.02 Å [anticuboctahedron]", "Mg3": "10 Mg at 3.05 to 3.09 Å and 2 Cu at 3.09 Å [anticuboctahedron]", "Cu": "12 Mg (6 at 3.02 and 6 at 3.09 Å) [anticuboctahedron]"}, "lowest_mixture_of_other_formulas": [{"formula": "Mg", "share_of_atoms": 0.625}, {"formula": "Mg2Cu", "space_group": "Fddd", "share_of_atoms": 0.375, "formation_energy_eV_per_atom": -0.095, "structure_is_from": "the Materials Project"}], "energy_above_that_mixture_meV_per_atom": 73}, "structure": {"cell": {"a": 6.173, "c": 4.958}, "sites": [["Mg", "1a", 0, 0, 0], ["Mg", "3j", 0.4942, 0.5058, 0], ["Mg", "3k", 0.8338, 0.1662, 0.5], ["Cu", "1d", "1/3", "2/3", 0.5]], "relaxed_in": "r²SCAN", "before_relaxation": {"source": "a calculated one from the Alexandria database", "space_group": "P-6m2", "cell": {"a": 6.156, "c": 5.075}, "sites": [["Mg", "1a", 0, 0, 0], ["Mg", "3j", 0.4952, 0.5048, 0], ["Mg", "3k", 0.8338, 0.1662, 0.5], ["Cu", "1d", "1/3", "2/3", 0.5]]}}, "notes_on_the_results": {"notes": ["No moments survive from a start with parallel spins."]}, "run_times": {"relaxation_and_ground_state": ["The learned potential PET-MAD, first guess at the structure, which DFT may not use (8 atoms): 10 s on 4 vCPUs (AMD EPYC).", "r²SCAN single point, 4 runs (8 atoms): from 7 s (252 k-points, light settings) to 16 s (640 k-points) on 4 vCPUs, summing to 46 s.", "r²SCAN relaxation (8 atoms, 288 k-points, 5 steps): 17 s on 4 vCPUs (Intel Xeon).", "r²SCAN relaxation (8 atoms, 640 k-points, 5 steps): 11 s on 16 vCPUs (AMD EPYC).", "r²SCAN single point with band energies (8 atoms, 392 k-points, bands at 136 k-points): 19 s on 4 vCPUs (AMD EPYC).", "Together these used 9.1 vCPU-minutes."]}}